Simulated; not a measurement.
{"formula": "Y11Zn4Al9", "space_group": "Cmmm", "property": "optical response and colour of a metal", "method": {"name": "r²SCAN", "program": "dft", "known_error": "In our tests on 21 metals, its reflectance near 633 nm missed the measured one by 4 percentage points in the median, but by 19 to 28 in copper, TiN and AuAl₂, and in an earlier test by 38 in VN."}, "notes": ["The spectrum is that of independent particles, without local fields or spin–orbit coupling. The free electrons' damping isn't calculated, but taken as 0.1 eV. The transitions between bands are smeared by 0.1 eV, and their lifetimes, which would smooth peaks and dips, are left out.", "A reflectance is a flat surface's at normal incidence, and the colour is that of its mirror reflection in daylight. They and ε are means over polarisations. The film is free-standing and has that mean ε, and the sunlight is AM1.5G. The sphere is far smaller than the wavelength, and a value for a range is a mean over photon energy.", "The lowest plasmon is taken as the first energy at which ε₁ rises through zero with an ε₂ under 2, or under 5 if that zero is sharp. The strongest peak of energy loss can lie far higher. Over 8 eV ε₁ often grazes zero, so the plasmon can be many eV wide, and another zero could have counted. Its energy hasn't been tested against measurement."], "structure": {"cell": {"a": 14.083, "b": 21.197, "c": 3.628}, "sites": [["Y", "2a", 0, 0, 0], ["Y", "4g", 0.3031, 0, 0], ["Y", "4i", 0, 0.1629, 0], ["Y", "4i", 0, 0.3693, 0], ["Y", "8p", 0.2326, 0.176, 0], ["Zn", "8q", 0.1541, 0.3982, 0.5], ["Al", "2c", 0.5, 0, 0.5], ["Al", "8q", 0.1016, 0.2676, 0.5], ["Al", "8q", 0.1472, 0.0702, 0.5]], "relaxed_in": "r²SCAN", "starting_structure": "a calculated one from the Alexandria database"}, "values": {"unscreened_plasma_energy_of_free_electrons_eV": 2.45, "least_unscreened_plasma_energy_over_polarisations_eV": 1.65, "polarisation_of_plasmon_and_onset": "along c", "lowest_plasmon_eV": 13.73, "interband_onset_eV": null, "reflectance_percent": {"450 nm": 55, "550 nm": 54, "633 nm": 57, "650 nm": 56}, "permittivity_at_633_nm": {"ε1": 0.58, "ε2": 24}, "interband_ε2": {"0.5 eV": 49, "0.75 eV": 38, "1 eV": 30, "1.25 eV": 26, "1.5 eV": 27, "2 eV": 24, "3 eV": 15, "5 eV": 6.1}, "colour_CIELAB": {"L*": 79, "a*": 2, "b*": 0, "C*": 2}, "sunlight_absorbed_by_an_opaque_piece_percent": 43, "daylight_through_a_10_nm_film_percent": 21, "width_of_hyperbolic_range_eV": 0.0, "absorption_of_a_small_sphere_in_water_um2_per_um3": {"400 to 700 nm": 14, "700 to 1350 nm": 4.7}, "mean_interband_ε2_from_800_to_2500_nm": 33}, "ground_state": {"method": "r²SCAN", "program": "dft", "energy_above_hull_meV_per_atom": 50, "magnetic_order": "none"}, "notes_on_the_results": {"notes": ["The free electrons' plasma energy is 2.45 eV (1.7 along a, 1.6 along b and 3.5 along c). The plasmon is given for light polarised along c, where the crystal conducts best. That polarisation's ε₁ first rises through zero at 0.75 eV, but with an ε₂ of 33 that is too damped to count as a plasmon. The lowest zero that is sharp, or has little loss, is the plasmon at 13.73 eV.", "For light polarised along c, the ε₂ of the transitions between bands is already over 1 at 0.3 eV, the lowest energy that is looked at, so no onset is given. A clear window, in which it stays under 1 just above the plasmon, is looked for only where the plasmon lies under 5 eV.", "At 633 nm, by axis, ε is −1.1 + 25i along a, 0.58 + 23i along b and 2.2 + 25i along c. Depending on the polarisation, it reflects 58% along a, 56% along b and 56% along c, a contrast of 2 points.", "The absorption of a small sphere of it in water has no strong, clear peak between 0.5 and 5 eV, but rises to 86 μm² per μm³ by 5 eV. The sphere's plasmon needs ε₁ near −3.5 and a small ε₂.", "From 0.3 eV, the lowest energy that is looked at, to 0.75 eV, ε₁ is negative for one polarisation and positive for another, and that is the widest of several such stretches. But to count as hyperbolic it has to be larger in size than ε₂ in both, and no such range is 0.05 eV wide. Within that stretch it comes nearest at 0.55 eV, where ε is 5.5 + 59i along a, 15 + 60i along b and −9.3 + 36i along c."]}, "run_times": {"this_property": ["r²SCAN single point with independent-particle optics (24 atoms, 108 k-points, 307 bands, k·p interpolation between the k-points): 81 s on 16 vCPUs (AMD EPYC)."]}}